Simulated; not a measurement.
{"formula": "W4B3", "space_group": "C2/m", "property": "relaxed structure and formation energy", "method": {"name": "r²SCAN", "program": "our DFT code", "known_error": "On alloys and other crystals with few anions or none in our tests, it missed measured formation enthalpies by 0.05 eV per atom and volumes by 1.5% on average. Its competing phases and elements may have used one too. Put on one zero, their energies agreed within 0.13 meV per atom in nine of ten, but about one magnetic run in fifty ended in another state."}, "notes": ["A learned potential took the relaxation's first steps, and DFT finished it. No distortion of lower symmetry was looked for, except any that an order of spins or orbitals brings, so the crystal may be unstable against one.", "The values with spin–orbit coupling rest on a further run, with no atom moved. All the others leave it out. In our tests on six compounds, our DFT code and VASP differed by 0.01 eV per atom on average in the coupling's effect on the formation energy.", "The hull is built from a list of measured and predicted phases of these elements, in the same method. Most of those were relaxed by a learned potential and then loosely by DFT, which in a few left the potential's cell as it was.", "In our tests the cohesive energies of 22 transition metals missed by 0.4 eV per atom on average, and a compound carries its elements' errors in proportion.", "The states at the Fermi level are averaged over about 0.1 eV.", "A label such as W1 counts that element's sites, in the structure's order.", "The formation energy is relative to bcc W and α-rhombohedral B.", "Our list of phases has no other structure of this formula, so none was compared."], "values": {"formation_energy_eV_per_atom": -0.225, "energy_above_hull_meV_per_atom": 106, "cohesive_energy_eV_per_atom": 7.43, "band_gap_eV": 0.0, "states_at_fermi_level_per_eV_per_atom": 0.45, "unenhanced_sommerfeld_coefficient_mJ_per_K2_per_mol_of_atoms": 1.06, "density_g_per_cm3": 15.84, "volume_Å3_per_atom": 11.5, "magnetic_order": "none", "formation_energy_with_spin_orbit_eV_per_atom": -0.206, "band_gap_with_spin_orbit_eV": 0.0, "states_at_fermi_level_with_spin_orbit_per_eV_per_atom": 0.44, "dimensions_of_bonding": 3, "is_polar": false, "nearest_neighbours_Å": {"B–B": 1.83, "W–B": 2.14}, "neighbours": {"W1": "5 B at 2.14 to 2.61 Å and 11 W at 2.77 to 3.14 Å", "W2": "5 B (2 at 2.15 and 3 at 2.35 Å) and 11 W at 2.77 to 3.14 Å", "B1": "6 W (2 at 2.14 and 4 at 2.15 Å)", "B2": "2 B at 1.83 Å (115° apart) and 7 W at 2.30 to 2.61 Å"}, "lowest_mixture_of_other_formulas": [{"formula": "WB", "space_group": "I4_1/amd", "share_of_atoms": 0.571, "formation_energy_eV_per_atom": -0.379, "structure_is_from": "the Materials Project"}, {"formula": "W2B", "space_group": "I4/mcm", "share_of_atoms": 0.429, "formation_energy_eV_per_atom": -0.266, "structure_is_from": "the Materials Project"}], "energy_above_that_mixture_meV_per_atom": 106}, "structure": {"cell": {"a": 11.34, "b": 3.089, "c": 4.681, "beta": 100.93}, "sites": [["W", "4i", 0.1625, 0, 0.8296], ["W", "4i", 0.4243, 0, 0.7003], ["B", "2a", 0, 0, 0], ["B", "4i", 0.2346, 0, 0.3937]], "relaxed_in": "r²SCAN", "before_relaxation": {"source": "a calculated one from the Alexandria database", "space_group": "C2/m", "cell": {"a": 11.418, "b": 3.096, "c": 4.729, "beta": 100.77}, "sites": [["W", "4i", 0.162, 0, 0.8269], ["W", "4i", 0.4236, 0, 0.7024], ["B", "2a", 0, 0, 0], ["B", "4i", 0.2352, 0, 0.3951]]}}, "notes_on_the_results": {"notes": ["No lower state came from starting with parallel spins."]}, "run_times": {"relaxation_and_ground_state": ["The learned potential PET-MAD, first guess at the structure, which DFT may not use (7 atoms): 11 s on 4 vCPUs (Intel Xeon).", "Our DFT code, r²SCAN single point, 5 runs (7 atoms): from 6 s (135 k-points, spin-polarised) to 21 s (1,200 k-points) on 4 vCPUs (Intel Xeon), summing to 64 s.", "Our DFT code, r²SCAN relaxation (7 atoms, 540 k-points, 7 steps): 16 s on 4 vCPUs (Intel Xeon Platinum 8488C).", "Our DFT code, r²SCAN relaxation (7 atoms, 1,200 k-points, 5 steps): 21 s on 16 vCPUs (Intel Xeon).", "Our DFT code, r²SCAN single point with band energies (7 atoms, 588 k-points, bands at 761 k-points): 27 s on 4 vCPUs (Intel Xeon 6975P-C).", "Our DFT code, r²SCAN single point with density of states (7 atoms, 270 k-points, 2,160-point k-mesh for the density of states): 8 s on 4 vCPUs (Intel Xeon 6975P-C).", "Our DFT code, r²SCAN+SOC single point with density of states (7 atoms, 270 k-points, 2,160-point k-mesh for the density of states): 29 s on 16 vCPUs (Intel Xeon).", "Together these used 22 vCPU-minutes."]}}